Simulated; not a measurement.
{"formula": "K2Cd(CN)4", "space_group": "Fd-3m", "property": "the elastic constants, and the bulk, shear and Young's moduli", "method": {"name": "small strains, starting from the crystal as relaxed in PBE+D3", "program": "our DFT code", "run_in": "PBE+D3", "as_run": ["Our DFT code strained the relaxed crystal, in PBE+D3."], "in_general": "The cell is strained slightly along each independent direction, its atoms are relaxed, and the elastic constants are read from the stresses, in the ground state's own method and magnetic order. The moduli are Hill's means for a dense polycrystal at 0 K. They say how a perfect crystal gives at first, and nothing of when it yields or breaks. Our DFT code, VASP or ABINIT gives the forces and stresses, and our own scripts fit the constants to them. Outside our DFT code they also relax the atoms, and they correct VASP's stress for its cutoff."}, "notes": ["Our DFT code strained the relaxed crystal, in PBE+D3."], "structure": {"origin_choice": 2, "cell": {"a": 12.88}, "sites": [["K", "16c", 0, 0, 0], ["Cd", "8b", 0.375, 0.375, 0.375], ["C", "32e", 0.2762, 0.2762, 0.2762], ["N", "32e", 0.2238, 0.2238, 0.2238]], "relaxed_in": "PBE+D3", "starting_structure": "a calculated one from the Materials Project"}, "values": {"bulk_modulus_in_GPa": 15, "shear_modulus_in_GPa": 3, "Young's_modulus_in_GPa": 8}, "notes_on_the_results": {"notes": ["Elastic constants in GPa (atoms relaxed under strains of about 1%): C₁₁ = 20.5, C₁₂ = 12.8, C₄₄ = 2.2.", "A polycrystal, by Hill's mean: bulk modulus 15.4 GPa, shear modulus 2.7 GPa, Young's modulus 7.7 GPa, Poisson's ratio 0.42."]}, "run_times": {"this_calculation": ["Our DFT code, PBE+D3 relaxation in a fixed cell for the elastic constants, 2 runs (22 atoms, 4×4×4 k-mesh): 11 s (4 steps) and 14 s (5 steps) on 16 vCPUs (AMD EPYC).", "Our DFT code, PBE+D3 relaxation in a fixed cell for the elastic constants (22 atoms, 4×4×4 k-mesh, 2 steps): 56 s on 4 vCPUs (Intel Xeon).", "Together these used 10 vCPU-minutes."]}}